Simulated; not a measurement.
{"material": "amorphous SiO₂/largely crystalline HfO₂ with an oxide layer of 75% Ga and 25% Pr", "family": "dipole layers between amorphous silica and largely crystalline hafnia", "design": {"dopant": "Ga", "codopant": "Pr", "share": 25}, "added_cations_1e14_per_cm2": {"Ga": 5.44, "Pr": 1.81}, "method": "Learned potentials made this structure. NEP89 quenched the two films, and PET-MAD relaxed them, and then, with every mass set to 25 u, melted the middle of the stack at 5000 K, held it at 3200 K for 4.5 ps, cooled it to 1400 K in 9 ps and then to 100 K, and relaxed it. r²SCAN in our DFT code at 500 eV (PAW, Γ point, dipole correction) then relaxed it for up to 12 steps, towards 0.12 eV/Å. Atoms tagged 0 stayed where the potentials put them, and those tagged 2 moved as one body. The undoped stacks' and crystalline oxides' values were calculated beforehand in our DFT code, with the same PAW files. A threshold shift is the vacuum step of a blank, which is the same stack with a layer of HfO₂, less this stack's. The learned potential is poor for open 4f shells, so it melted La in place of Pr, and only the DFT relaxation tells the two apart. There Pr is trivalent, with its 4f electrons held in the core, so their levels are left out of the gap.", "check_against_measurements": "This method missed its check: for six elements, differences between mean shifts were 0.32 V off, where 0.25 was allowed and predicting no change gives 0.44. That supports a large change's direction, and not its size. The other quantities are unchecked. No measured shift was compared for Ga. No measured shift was compared for Pr.", "limits": "There is no silicon channel, gate metal or fixed charge, and the layer was put at the interface by hand. The potentials have no explicit long-range electrostatics. PET-MAD's energies favour large dipoles more than r²SCAN's do, so it probably exaggerates differences between layers. The slab's free faces can set its gap. The melt's height is fixed by an assumed volume for each oxide, which the added thickness mostly repeats.", "note": "This is one small glass. Its step scatters from glass to glass by 0.6 to 1.2 V, depending on the layer, so only the mean of many is a prediction. A state's shares are as our DFT code divides it among the atoms, and another division would give other shares.", "caution": "Some of these results are doubtful; see the notes after them.", "zero_of_the_shifts": "The blank only adds HfO₂ to HfO₂, which should shift nothing, yet its vacuum step lies 0.26 ± 0.05 V from that of the stack with no layer, for an unknown cause. So the zero of these shifts is unsure by about that much, and those from the blank were mostly more negative than the measured ones. This layer's mean shift is negative from the blank and positive from the stack with no layer, so the calculation doesn't show which way it moves a threshold.", "threshold_shift_of_all_cells_V": {"mean": -0.034, "standard_error": 0.068, "cells": 127, "mean_from_the_stack_with_no_layer": 0.227}, "r2SCAN": {"vacuum_step_hafnia_less_silica_eV": -0.467, "slab_gap_eV": 3.524, "highest_filled_state_shares": {"O": 0.93, "Si": 0.0, "Hf": 0.07, "Pr": 0.0, "Ga": 0.0}, "lowest_empty_state_shares": {"O": 0.55, "Si": 0.02, "Hf": 0.22, "Pr": 0.12, "Ga": 0.09}, "threshold_shift_V": -1.092, "largest_force_left_eV_per_angstrom": 0.085, "dopants": {"Ga": {"effective_coordination_number": 4.13, "oxygen_bond_angstrom": 1.876, "share_of_its_oxygens_on_Si": 0.5, "share_of_its_oxygens_on_Hf": 0.5}, "Pr": {"effective_coordination_number": 5.79, "oxygen_bond_angstrom": 2.445, "share_of_its_oxygens_on_Si": 0.43, "share_of_its_oxygens_on_Hf": 0.43}}, "Si_O_Si_bridges": 41, "oxygens_on_one_Si": 14, "O_O_bonds": 0}, "structure_from_the_learned_potentials": {"cell_angstrom": [10.5, 10.5, 29.0], "elements": "O O Si O O O O Si Si O O Si O O O Si O O Si Si Si O O Si O O O Si O O Si Si O O O O O Si Si O O O Si Si O O Si O O Si O O O O O O O O O Si O Si Si O O O O Si Si O O Si O Hf O Hf O Hf Hf O O Hf Hf O O O O Hf O O O O O O O Hf O Hf O Hf O Hf O O Hf O O Hf O O O Hf O Hf O O O O O Hf O O O Hf O O O O Hf Hf O Hf Hf Hf O O O Hf O O O O O Hf O O O Pr O O Ga O O Ga O Pr Ga Ga Ga O O O O Ga", "tags": "01110100010100111001001000001100110001001010111011101010000110101111011111221112112122221122211211111212211122222222111112111212122112122221122211111111111111111111", "positions_angstrom": [[2.293, 9.936, 7.297], [7.946, 0.486, 9.909], [1.565, 4.983, 16.32], [1.192, 5.431, 11.815], [10.026, 10.475, 7.502], [6.191, 5.023, 15.296], [7.614, 9.796, 6.193], [3.198, 8.731, 6.702], [0.568, 2.601, 8.77], [4.835, 0.151, 13.33], [9.346, 1.275, 5.405], [4.454, 10.187, 11.814], [1.461, 1.271, 8.778], [9.196, 4.045, 5.537], [5.312, 2.788, 12.379], [5.226, 5.424, 9.402], [4.055, 4.419, 13.943], [6.15, 9.936, 8.349], [1.002, 10.329, 8.196], [6.458, 3.704, 11.648], [3.392, 6.002, 7.579], [3.493, 7.612, 7.855], [5.338, 6.59, 13.146], [0.441, 7.893, 5.902], [5.853, 1.203, 6.387], [0.282, 7.858, 7.544], [1.754, 5.787, 7.645], [6.083, 5.442, 6.844], [4.887, 6.548, 10.49], [5.604, 0.353, 10.883], [0.398, 6.431, 8.354], [9.341, 2.633, 6.326], [7.076, 7.825, 11.595], [3.121, 3.766, 11.458], [2.081, 8.043, 5.63], [0.166, 2.857, 7.228], [4.703, 9.292, 6.221], [1.528, 3.973, 11.191], [6.062, 10.117, 6.732], [10.09, 9.16, 5.321], [7.06, 4.716, 12.769], [6.029, 2.026, 8.848], [6.518, 5.784, 13.892], [9.2, 10.286, 6.097], [0.912, 9.6, 9.7], [1.268, 3.835, 9.571], [1.67, 9.577, 11.152], [9.614, 5.577, 7.758], [1.017, 10.16, 12.549], [3.771, 3.278, 12.86], [9.723, 2.32, 9.666], [6.267, 6.156, 8.287], [5.698, 7.501, 16.239], [4.55, 5.86, 6.378], [3.04, 10.474, 11.092], [10.116, 6.56, 5.39], [7.469, 5.895, 6.071], [5.995, 3.833, 6.848], [8.076, 2.392, 7.306], [6.393, 0.555, 9.49], [4.535, 8.608, 11.829], [9.087, 5.544, 6.182], [8.752, 1.632, 10.716], [3.85, 4.76, 8.548], [1.844, 7.99, 11.477], [9.994, 7.422, 12.43], [6.009, 4.306, 10.246], [0.641, 6.893, 11.44], [6.465, 2.39, 7.33], [7.635, 2.648, 11.37], [0.177, 6.701, 9.893], [5.528, 7.377, 11.736], [8.217, 9.772, 17.543], [8.278, 5.061, 19.602], [4.718, 0.391, 21.67], [8.21, 1.653, 23.248], [9.626, 6.748, 19.473], [9.804, 0.614, 18.276], [7.35, 8.693, 15.864], [6.456, 2.804, 23.677], [8.272, 4.672, 17.554], [3.729, 7.546, 16.972], [9.956, 4.239, 22.146], [2.749, 0.697, 15.842], [4.717, 5.641, 21.664], [9.963, 0.362, 23.623], [1.206, 0.396, 21.665], [4.712, 6.9, 23.246], [7.021, 6.573, 19.151], [7.667, 6.876, 14.316], [9.965, 8.054, 23.675], [8.213, 8.369, 21.862], [4.714, 8.368, 21.857], [4.555, 5.806, 17.948], [0.622, 2.907, 11.948], [4.71, 1.653, 23.248], [6.576, 9.287, 19.958], [4.544, 4.014, 19.11], [0.759, 9.914, 17.457], [6.51, 1.708, 16.96], [2.185, 6.433, 16.055], [1.207, 1.654, 23.247], [6.438, 4.113, 19.956], [1.206, 3.12, 21.856], [1.209, 6.904, 23.242], [2.844, 9.797, 20.039], [3.253, 2.486, 18.867], [1.035, 6.034, 19.598], [6.466, 0.363, 23.62], [4.709, 3.115, 21.854], [2.959, 5.611, 23.608], [9.962, 9.491, 22.149], [8.205, 5.646, 21.665], [2.958, 4.234, 22.143], [8.207, 3.12, 21.858], [1.201, 5.644, 21.662], [0.229, 1.505, 19.704], [1.973, 7.518, 18.665], [2.696, 3.747, 16.11], [8.208, 8.301, 19.046], [2.697, 4.62, 19.988], [2.96, 8.051, 23.674], [5.584, 1.201, 18.574], [4.81, 10.192, 19.508], [10.179, 4.272, 19.977], [6.46, 5.611, 23.622], [8.355, 1.994, 17.822], [6.46, 8.053, 23.679], [9.326, 3.308, 16.441], [6.465, 9.486, 22.151], [8.218, 0.396, 21.667], [1.347, 2.957, 19.087], [6.537, 5.898, 17.214], [6.458, 4.238, 22.148], [5.581, 3.631, 17.311], [9.957, 2.805, 23.675], [2.96, 0.362, 23.616], [8.211, 6.901, 23.25], [2.959, 2.803, 23.674], [8.111, 7.35, 17.117], [9.969, 9.402, 19.716], [1.212, 8.371, 21.852], [9.956, 5.612, 23.618], [2.963, 9.487, 22.149], [9.22, 0.976, 12.125], [4.348, 9.037, 18.034], [6.16, 10.378, 15.846], [7.129, 1.11, 13.579], [5.202, 2.027, 15.319], [0.37, 1.445, 14.689], [4.349, 0.08, 15.17], [0.384, 2.299, 17.309], [2.808, 2.166, 13.523], [1.992, 2.232, 15.214], [0.235, 4.479, 15.539], [1.265, 9.551, 15.173], [1.369, 9.228, 19.119], [8.348, 7.947, 12.899], [4.656, 3.785, 15.561], [8.215, 9.398, 14.13], [1.149, 4.844, 17.926], [3.429, 8.841, 15.403], [7.96, 2.393, 15.318], [0.414, 1.385, 12.841]]}, "structure_after_r2SCAN": {"cell_angstrom": [10.5, 10.5, 29.0], "elements": "O O Si O O O O Si Si O O Si O O O Si O O Si Si Si O O Si O O O Si O O Si Si O O O O O Si Si O O O Si Si O O Si O O Si O O O O O O O O O Si O Si Si O O O O Si Si O O Si O Hf O Hf O Hf Hf O O Hf Hf O O O O Hf O O O O O O O Hf O Hf O Hf O Hf O O Hf O O Hf O O O Hf O Hf O O O O O Hf O O O Hf O O O O Hf Hf O Hf Hf Hf O O O Hf O O O O O Hf O O O Pr O O Ga O O Ga O Pr Ga Ga Ga O O O O Ga", "tags": "01110100010100111001001000001100110001001010111011101010000110101111011111221112112122221122211211111212211122222222111112111212122112122221122211111111111111111111", "positions_angstrom": [[2.293, 9.936, 7.297], [7.997, 0.459, 9.817], [1.84, 4.652, 16.103], [1.301, 5.386, 11.787], [10.026, 10.475, 7.502], [6.328, 4.802, 15.073], [7.614, 9.796, 6.193], [3.198, 8.731, 6.702], [0.568, 2.601, 8.77], [4.883, -0.122, 13.232], [9.346, 1.275, 5.405], [4.518, 10.075, 11.69], [1.461, 1.271, 8.778], [9.196, 4.045, 5.537], [5.34, 2.666, 12.216], [5.261, 5.324, 9.372], [4.145, 4.283, 13.788], [6.15, 9.936, 8.349], [1.002, 10.329, 8.196], [6.484, 3.596, 11.511], [3.392, 6.002, 7.579], [3.493, 7.612, 7.855], [5.421, 6.668, 13.165], [0.441, 7.893, 5.902], [5.853, 1.203, 6.387], [0.282, 7.858, 7.544], [1.754, 5.787, 7.645], [6.083, 5.442, 6.844], [4.911, 6.295, 10.577], [5.699, 0.337, 10.878], [0.398, 6.431, 8.354], [9.341, 2.633, 6.326], [7.162, 7.678, 11.461], [3.151, 3.648, 11.336], [2.081, 8.043, 5.63], [0.166, 2.857, 7.228], [4.703, 9.292, 6.221], [1.564, 3.92, 11.152], [6.062, 10.117, 6.732], [10.09, 9.16, 5.321], [7.022, 4.726, 12.521], [6.029, 2.026, 8.848], [6.582, 5.7, 13.75], [9.2, 10.286, 6.097], [0.925, 9.566, 9.672], [1.263, 3.844, 9.54], [1.743, 9.517, 11.083], [9.614, 5.577, 7.758], [1.119, 10.083, 12.489], [3.807, 3.141, 12.725], [9.717, 2.336, 9.633], [6.267, 6.156, 8.287], [5.923, 7.221, 16.117], [4.55, 5.86, 6.378], [3.108, 10.41, 10.982], [10.116, 6.56, 5.39], [7.469, 5.895, 6.071], [5.995, 3.833, 6.848], [8.076, 2.392, 7.306], [6.434, 0.558, 9.462], [4.646, 8.52, 11.475], [9.087, 5.544, 6.182], [8.807, 1.566, 10.671], [3.85, 4.76, 8.548], [1.954, 7.932, 11.392], [10.146, 7.387, 12.436], [6.125, 4.167, 10.066], [0.749, 6.838, 11.41], [6.465, 2.39, 7.33], [7.686, 2.538, 11.371], [0.193, 6.669, 9.896], [5.606, 7.276, 11.663], [8.485, 9.383, 17.334], [8.587, 4.588, 19.268], [5.004, -0.138, 21.347], [8.496, 1.124, 22.926], [9.913, 6.297, 19.198], [10.07, 0.208, 18.006], [7.542, 8.414, 15.711], [6.742, 2.275, 23.355], [8.534, 4.254, 17.217], [3.938, 7.209, 16.809], [10.242, 3.709, 21.824], [2.903, 0.367, 15.584], [5.004, 5.112, 21.342], [10.249, -0.167, 23.3], [1.493, -0.133, 21.343], [4.998, 6.371, 22.923], [7.325, 6.134, 18.926], [7.819, 6.697, 14.156], [10.252, 7.524, 23.353], [8.5, 7.84, 21.54], [5.001, 7.838, 21.535], [4.8, 5.485, 17.769], [0.635, 2.87, 11.907], [4.997, 1.124, 22.926], [6.786, 8.843, 19.617], [4.824, 3.588, 18.881], [0.991, 9.49, 17.172], [6.747, 1.478, 16.702], [2.438, 6.105, 15.84], [1.494, 1.124, 22.925], [6.747, 3.658, 19.647], [1.493, 2.591, 21.534], [1.495, 6.375, 22.92], [3.148, 9.347, 19.749], [3.542, 2.008, 18.676], [1.318, 5.628, 19.331], [6.753, -0.167, 23.298], [4.996, 2.586, 21.531], [3.246, 5.082, 23.285], [10.249, 8.961, 21.827], [8.492, 5.117, 21.343], [3.245, 3.705, 21.821], [8.494, 2.59, 21.536], [1.488, 5.115, 21.34], [0.479, 1.077, 19.444], [2.276, 7.128, 18.414], [2.985, 3.421, 15.983], [8.485, 7.861, 18.81], [2.973, 4.186, 19.682], [3.246, 7.522, 23.351], [5.954, 0.936, 18.38], [5.083, 9.889, 19.189], [10.471, 3.805, 19.676], [6.747, 5.082, 23.299], [8.673, 1.588, 17.448], [6.746, 7.523, 23.357], [9.634, 2.873, 16.078], [6.752, 8.957, 21.829], [8.504, -0.134, 21.345], [1.627, 2.525, 18.841], [6.773, 5.556, 17.008], [6.745, 3.708, 21.826], [5.813, 3.339, 17.066], [10.244, 2.276, 23.353], [3.246, -0.168, 23.294], [8.498, 6.372, 22.927], [3.245, 2.273, 23.351], [8.348, 6.986, 16.874], [10.265, 8.952, 19.446], [1.498, 7.841, 21.529], [10.243, 5.083, 23.295], [3.249, 8.957, 21.826], [9.32, 0.846, 12.018], [4.492, 8.898, 17.626], [6.322, 10.111, 15.689], [7.124, 0.872, 13.391], [5.422, 1.786, 15.067], [0.428, 1.3, 14.61], [4.506, -0.351, 15.089], [0.722, 1.903, 17.06], [2.844, 2.026, 13.381], [2.134, 1.946, 15.137], [0.563, 4.11, 15.266], [1.458, 9.209, 14.892], [1.645, 8.844, 18.846], [8.435, 7.816, 12.752], [4.85, 3.523, 15.324], [8.278, 9.243, 13.957], [1.386, 4.471, 17.678], [3.592, 8.463, 15.153], [8.124, 2.144, 15.017], [0.483, 1.312, 12.77]]}, "notes_on_the_results": {"known_limit": "Where our DFT code holds a lanthanide's 4f shell in the core, it uses pslibrary's PAW files with an added f projector. That projector was set by agreement with VASP, so a repeat in VASP isn't wholly independent. "}, "run_times": ["melt and quench of 2 cells with the learned potential PET-MAD, 64 runs (164 atoms): 2,189 to 5,315 s each on 4 vCPUs (AMD EPYC, Intel Xeon).", "r²SCAN relaxation in our DFT code, 127 runs (164 atoms): 112 to 1,288 s each on 16 vCPUs (AMD EPYC, Intel Xeon).", "HSE06 single point in our DFT code, 4 runs (164 atoms): 423 to 804 s each on 16 vCPUs (AMD EPYC, Intel Xeon).", "r²SCAN relaxation in our DFT code (164 atoms): 599 s on 16 vCPUs (AMD EPYC)."]}